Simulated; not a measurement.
{"formula": "VB", "space_group": "Cmcm", "property": "vacancy", "of": {"defect": "B vacancy", "charge": 0}, "method": {"name": "r²SCAN supercell, relaxed in a fixed cell", "program": "dft", "known_error": "In 25 pure metals the vacancy's energy was 0.3 eV from the measured one on average and up to 1.1 eV off; no alloy or metallic compound was checked, and of magnetic compounds only two oxides, whose O vacancies were 0.3 and 0.9 eV too high."}, "notes": ["It is in a supercell of 96 atoms that repeats every 10.0 Å.", "In the compound the chemical potential of B is at most its element's, and wherever it is lower, the vacancy costs less by as much."], "structure": {"cell": {"a": 3.031, "b": 8.004, "c": 2.957}, "sites": [["V", "4c", 0, 0.1476, 0.25], ["B", "4c", 0, 0.4373, 0.25]], "relaxed_in": "r²SCAN", "starting_structure": "a measured one from the Crystallography Open Database"}, "values": {"formation_energy_with_its_atom_put_in_its_element_eV": 3.32, "the_same_with_no_atom_moved_eV": 3.38, "element_as": "α-rhombohedral B (space group R-3m)", "change_of_net_moment_muB": 0.0}, "ground_state": {"method": "r²SCAN", "program": "dft", "energy_above_hull_meV_per_atom": 0, "magnetic_order": "none"}, "notes_on_the_results": {"notes": ["Relaxing moves the nearest atoms: 2 B by 0.02 Å outwards on average.", "A learned potential (PET-OMat) gave DFT its first guess, and found no other low minimum by pushing the atoms around this vacancy."]}, "run_times": {"this_property": ["The learned potential PET-OMat, relaxations of a supercell with a vacancy (95 atoms, 1 defect position): 25 s on 16 vCPUs (Intel Xeon).", "r²SCAN relaxation in a fixed cell, 2 runs (3×3×3 k-mesh): 4.3 min (95 atoms, 4 steps) and 5.3 min (96 atoms, 3 steps) on 16 vCPUs.", "r²SCAN single point, 5 runs: from 9 s (4 atoms, 4,608 k-points) to 8.7 min (95 atoms, 3×3×3 k-mesh, spin-polarised) on 16 vCPUs, summing to 22 min.", "r²SCAN single point (4 atoms, 648 k-points): 3 s on 4 vCPUs (AMD EPYC).", "Together these used 8.5 vCPU-hours.", "Its runs, timed or not, include those on the perfect crystal, but not any shared ones behind its element's energy."]}}